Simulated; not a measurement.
{"formula": "RbTlPb2F6", "space_group": "Amm2", "property": "spin–orbit splittings at the band edges", "method": {"name": "r²SCAN with spin–orbit coupling", "program": "dft", "known_error": "In our tests on 11 semiconductors with no atom heavier than tellurium, r²SCAN's split-off energies were typically 5% under the measured ones (in Carrier and Wei, arXiv:cond-mat/0403409), while its gaps are usually too narrow, and its spin splittings have had only one test against measurement (Sakano et al., arXiv:1205.3005)."}, "notes": ["The bands, and so the gap, were made self-consistent with spin–orbit coupling, with no atom moved.", "Coordinates of k are in the reciprocal axes of the conventional cell.", "The remaining notes are on the crystal's structure and ground state.", "Without spin–orbit coupling, the gap in r²SCAN of a halide of Tl or Pb is typically about 10% too narrow.", "With spin–orbit coupling a gap in r²SCAN is usually too narrow, so it needn't be nearer the real one than the gap without."], "values": {"r²SCAN_gap_without_the_coupling_eV": 3.53, "r²SCAN_gap_with_the_coupling_eV": 3.33, "valence_top_at": "near k = (0.46, 0, 0)", "conduction_bottom_at": "near k = (0.49, 0, 1)", "valence_spin_splitting_meV": 26, "valence_spin_splitting_coefficient_α_eV_Å": 0.32, "conduction_spin_splitting_meV": 5, "conduction_spin_splitting_coefficient_α_eV_Å": 0.18}, "structure": {"cell": {"a": 4.667, "b": 8.992, "c": 9.848}, "sites": [["Rb", "2a", 0, 0, 0], ["Tl", "2a", 0, 0, 0.4361], ["Pb", "4e", 0.5, 0.2374, 0.7175], ["F", "2b", 0.5, 0, 0.1771], ["F", "2b", 0.5, 0, 0.8361], ["F", "4d", 0, 0.2044, 0.2457], ["F", "4e", 0.5, 0.1903, 0.4344]], "relaxed_in": "r²SCAN", "starting_structure": "a calculated one, made by putting other elements into a structure from the Materials Project or the Crystallography Open Database and relaxing it with the learned potential PET-OMat"}, "ground_state": {"method": "r²SCAN", "program": "dft", "energy_above_hull_meV_per_atom": 33, "magnetic_order": "none"}, "notes_on_the_results": {"notes": ["Without the coupling, neither edge is a threefold level that lies clear of the other bands, so no split-off energy is given.", "Spins at the valence edge: the band's two branches lie 26 meV apart. The edge lies 0.056 Å⁻¹ from the zone-boundary point k = (0.5, 0, 0), where time reversal makes them meet, and 4.5 meV higher than the band there. Near that point they part by 2αk, with a linear coefficient α of 0.32 eV Å along [0 1 0], 0.24 along [1 0 0], and next to nothing at right angles to both. The edge's offset is partly in a direction with less splitting, and parts the levels only as 0.042 Å⁻¹ would at the largest α. The spins circle round the point at right angles to k, in Rashba's pattern. Their component along any one axis makes up at most 64% of their squared length, with each direction of k weighted by its splitting squared. Rashba's pattern makes up 98% of the spins' squared length, with the same weights.", "Spins at the conduction edge: the band's two branches lie 4.9 meV apart. The edge lies 0.014 Å⁻¹ from the zone-boundary point k = (0.5, 0, 1), where time reversal makes them meet, and 1.2 meV lower than the band there. Near that point they part by 2αk, with a linear coefficient α of 0.18 eV Å along [1 0 0] and next to nothing across it. The spins keep mostly to one axis, along [0 1 0]. Their component along it makes up 97% of their squared length, with each direction of k weighted by its splitting squared. Rashba's pattern makes up 68% of the spins' squared length, with the same weights."]}, "run_times": {"this_property": ["r²SCAN+SOC single point with band energies (10 atoms, 48 k-points, with a search for the band edges over many further k-points): 11 s on 16 vCPUs (AMD EPYC)."]}}